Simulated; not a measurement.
{"formula": "NaTcO4", "space_group": "I4_1/a", "property": "spin–orbit splittings at the band edges", "method": {"name": "r²SCAN with spin–orbit coupling", "program": "dft", "known_error": "In our tests on 11 semiconductors with no atom heavier than tellurium, r²SCAN's split-off energies were typically 5% under the measured ones (in Carrier and Wei, arXiv:cond-mat/0403409), while its gaps are usually too narrow, and its spin splittings have had only one test against measurement (Sakano et al., arXiv:1205.3005)."}, "notes": ["The bands, and so the gap, were made self-consistent with spin–orbit coupling, with no atom moved.", "The crystal has an inversion, which with time reversal keeps every level twofold, so no band's spins are split.", "The remaining notes are on the crystal's structure and ground state.", "The gap in r²SCAN is typically 20 to 30% too narrow, by our tests."], "caution": "The crystal's structure or ground state is in some doubt; see the notes after the results.", "values": {"r²SCAN_gap_without_the_coupling_eV": 3.18, "r²SCAN_gap_with_the_coupling_eV": 3.18, "valence_top_at": "Γ", "conduction_bottom_at": "Γ", "valence_spin_splitting_meV": 0, "valence_spin_splitting_coefficient_α_eV_Å": 0, "conduction_spin_splitting_meV": 0, "conduction_spin_splitting_coefficient_α_eV_Å": 0}, "structure": {"origin_choice": 2, "cell": {"a": 5.305, "c": 11.659}, "sites": [["Na", "4a", 0, 0.25, 0.125], ["Tc", "4b", 0, 0.25, 0.625], ["O", "16f", 0.133, 0.0177, 0.7078]], "relaxed_in": "r²SCAN", "starting_structure": "a calculated one from the Open Quantum Materials Database"}, "ground_state": {"method": "r²SCAN", "program": "dft", "energy_above_hull_meV_per_atom": 0, "magnetic_order": "none"}, "notes_on_the_results": {"notes": ["Without the coupling, the valence edge at Γ has three levels within 228 meV. With it, the second pair of levels there lies 14 meV lower than the first, and the third 235 meV lower. The closest fit to one threefold level has a split-off energy of 20 meV. That doesn't count as a value, since unrelated levels can fit so small an energy by chance.", "Without the coupling, the conduction edge isn't a threefold level that lies clear of the other bands, so it gets no split-off energy.", "The remaining notes are on the crystal's structure and ground state.", "Learned potentials relaxed some other structures of this formula and put them higher, and DFT didn't calculate them, so one may still be lower."]}, "run_times": {"this_property": ["r²SCAN+SOC single point with band energies (12 atoms, 75 k-points, with a search for the band edges over many further k-points): 13 s on 16 vCPUs (AMD EPYC)."]}}